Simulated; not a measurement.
{"formula": "LiNiPO4", "space_group": "Pnma", "property": "the optical frequencies, with the atoms that move in each", "method": {"name": "lattice dynamics at Γ, starting from the crystal as relaxed in MS2", "program": "VASP 6.6.1", "run_in": "MS2", "as_run": ["VASP calculated the vibrations at Γ from displacements in MS2, for the relaxed crystal, in its magnetic order."], "in_general": "The harmonic frequencies at the zone centre of the primitive cell are calculated in the ground state's own method and magnetic order, for a metal or an insulator. They leave out the longitudinal shift, anharmonicity and the rest of the zone, so they can't show that a crystal is stable. Against 15 or more crystals' measurements, r²SCAN's and HSE06's highest frequency was typically 2 or 3% off, more if soft. Our DFT code gives the force constants, or VASP the forces on displaced atoms, from which our own scripts take them. The scripts impose the crystal's symmetry and the acoustic sum rule, and find the modes."}, "notes": ["VASP calculated the vibrations at Γ from displacements in MS2, for the relaxed crystal, in its magnetic order."], "structure": {"cell": {"a": 9.988, "b": 5.833, "c": 4.664}, "sites": [["Li", "4a", 0, 0, 0], ["Ni", "4c", 0.2258, 0.25, 0.4847], ["P", "4c", 0.4065, 0.25, 0.9175], ["O", "4c", 0.0499, 0.25, 0.7045], ["O", "4c", 0.4024, 0.25, 0.2437], ["O", "8d", 0.1656, 0.541, 0.2752]], "relaxed_in": "MS2", "starting_structure": "a measured one from the Crystallography Open Database"}, "values": {"lowest_optical_vibration_at_Γ_in_cm⁻¹": 108, "highest_vibration_at_Γ_without_the_longitudinal_shift_in_cm⁻¹": 1127}, "notes_on_the_results": {"notes": ["Optical vibrations at Γ in cm⁻¹, each with the element that has the largest share of its kinetic energy: 108 (55% Ni), 120 (61% Ni), 127 (44% O), 160 (53% O), 170 (70% Ni), 172 (62% Ni), 182 (44% O), 185 (91% O), 189 (46% O), 192 (81% Ni), 195 (86% O), 196 (52% Li), 197 (76% Ni), 203 (90% Ni), 215 (69% Li), 223 (40% O), 224 (55% Li), 241 (45% O), 245 (45% Li), 247 (83% Li), 250 (59% O), 253 (51% Li), 253 (62% O), 255 (78% O), 257 (56% O), 260 (35% Li), 270 (56% Li), 286 (40% O), 294 (61% O), 304 (92% O), 304 (73% Li), 306 (37% Ni), 308 (53% Ni), 320 (94% O), 320 (49% Li), 323 (90% O), 327 (77% O), 347 (86% O), 354 (90% O), 355 (52% O), 366 (49% Li), 416 (97% O), 434 (96% O), 439 (63% O), 439 (51% Li), 450 (51% O), 456 (63% O), 460 (94% O), 464 (98% O), 490 (83% O), 492 (78% Li), 509 (65% Li), 511 (96% O), 527 (65% O), 530 (62% O), 557 (65% O), 558 (79% O), 562 (77% O), 571 (82% O), 572 (82% O), 579 (79% O), 625 (77% O), 626 (65% O), 637 (79% O), 638 (68% O), 918 (98% O), 919 (99% O), 924 (98% O), 924 (98% O), 930 (60% O), 937 (58% O), 954 (58% O), 961 (57% O), 996 (59% O), 1004 (59% O), 1012 (61% O), 1064 (56% O), 1065 (58% O), 1079 (58% O), 1089 (55% O), 1127 (56% O). In a polar crystal these are the transverse frequencies.", "Each element's frequency in cm⁻¹, if one of its atoms moved in every primitive cell, all in step, with the other atoms held, as a root mean square over sites and directions: Li 363, Ni 230, P 726 and O 590. The root mean square of all the frequencies at Γ, with the three acoustic ones as zero, is 548 cm⁻¹."]}, "run_times": {"this_calculation": ["VASP, MS2 forces in one displaced cell for Γ phonons, 28 runs (28 atoms, 36 k-points, spin-polarised): 7.9 to 21 min each on 16 vCPUs, summing to 5.9 h."]}}